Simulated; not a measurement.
{"formula": "NaC6O2Br4", "space_group": "P2_1/c", "property": "refractive index and optical absorption", "method": {"name": "r²SCAN+rVV10 by independent particles, moved to HSE06's gap, without excitons, local fields, phonons or spin–orbit coupling", "program": "dft", "known_error": "We have no test on magnets, and in our tests on 54 other crystals with direct gaps over 1.2 eV, it missed the refractive index measured below the gap by 3% on average."}, "notes": ["The onsets share the error of HSE06's gap. We have no test on such magnets, and in our tests on 44 magnetic insulators of 3d metals HSE06 missed the measured gap by 0.7 eV on average.", "The remaining notes are on the crystal's structure and ground state.", "r²SCAN+rVV10 can choose the wrong magnetic order, or give one to a crystal that really has none."], "caution": "Some of these results are doubtful; see the notes after them.", "structure": {"cell": {"a": 8.131, "b": 3.673, "c": 16.388, "beta": 111.8}, "sites": [["Na", "2a", 0, 0, 0], ["C", "4e", 0.3118, 0.0057, 0.4835], ["C", "4e", 0.3796, 0.6337, 0.9194], ["C", "4e", 0.4429, 0.1415, 0.5646], ["O", "4e", 0.1492, 0.0063, 0.4699], ["Br", "4e", 0.2072, 0.706, 0.3131], ["Br", "4e", 0.3537, 0.183, 0.1479]], "relaxed_in": "r²SCAN+rVV10", "starting_structure": "a measured one from the Crystallography Open Database"}, "values": {"refractive_index_at_long_wavelengths": 2.12, "electronic_permittivity": 4.5, "refractive_index_at_589_nm": 1.98, "refractive_index_at_589_nm_by_polarisation": {"along b": 1.29, "at 9° from c": 2.06, "nearly perpendicular to the bc plane": 2.42}, "birefringence_at_long_wavelengths": 0.252, "birefringence_at_589_nm": 1.134, "abbe_number": null, "onset_of_direct_absorption_at_1_per_μm_eV": 1.33, "onset_above_band_gap_eV": 0.0, "onset_of_direct_absorption_at_10_per_μm_eV": 1.33, "direct_absorption_at_589_nm_per_μm": 0, "efficiency_of_an_ideal_solar_cell_0.5_μm_thick_by_direct_absorption_percent": 16.7}, "ground_state": {"method": "r²SCAN+rVV10", "program": "dft", "energy_above_hull_meV_per_atom": 324, "magnetic_order": "antiferromagnetic"}, "notes_on_the_results": {"notes": ["Every transition is moved up by 0.75 eV, which makes the least direct gap 1.33 eV, as in HSE06. That is also its band gap.", "The transition across r²SCAN+rVV10's least direct gap is weak: its Kane energy 2|p|²/m is 0.17 eV, as a mean over polarisations. Several states lie at each end, and the Kane energy is summed over those at one end. The first transition at that point whose mean Kane energy is 1 eV or more lies 1.97 eV higher. But absorption is strong just above that gap, so the transition across the least direct gap doesn't describe the edge.", "Some polarisation reaches 1 per μm at 1.33 eV, but from 1.77 to 2.43 eV none does, and only at 3.48 eV do they all. The first polarisation lies along b and the last nearly perpendicular to the ab plane, 89° apart. In between, the strongest absorption falls back to 0.00 per μm, at 1.89 eV.", "Up to 8 eV, the mean ε₂, smoothed, has 7 peaks, of which the lowest in energy and the most prominent are 4.4 at 1.4 eV, 3.2 at 3.1 eV, 2.5 at 4.0 eV and 3.9 at 5.0 eV.", "The mean index rises by 0.2895 from 656 to 486 nm, for an Abbe number of 3.4, which doesn't count, since the crystal absorbs at or near those wavelengths.", "Sunlight (AM1.5G) offers 35.3 mA/cm² above the band gap of 1.33 eV, of which a film 500 nm thick on a mirror, with no reflection at its front, absorbs 17.9. With only the radiative loss of a perfect absorber with that gap, a film's efficiency would be 16.7%. That is as uncertain as the absorption near the edge.", "The shift exceeds the gap that it corrects, so the strength of the absorption near the edge is uncertain. Where that absorption is strong, the index is uncertain too, even at long wavelengths. In a magnet one shift for all transitions is crude, and those within an ion's own shell, which colour many such crystals, are missing. Local fields would lower the index and the absorption most for light polarised perpendicular to its layers. In our tests on four layered semiconductors, that index less the one within the layers was 0.2 to 0.6 too high, so a large birefringence may be half the real one, and a small one many times too small or of the wrong sign.", "A weaker band lies below the main absorption, and the onset at 1 per μm may be either's.", "The remaining notes are on the crystal's structure and ground state.", "Where a spin is spread over several atoms, as here, the gap in r²SCAN+rVV10 was typically about half of HSE06's in our tests."]}, "run_times": {"this_property": ["HSE06 single point with band energies (52 atoms, 9 k-points, bands at 8 k-points, spin-polarised): 2.1 min on 32 vCPUs (AMD EPYC).", "r²SCAN+rVV10 single point with independent-particle optics, 2 runs (52 atoms, 50 k-points, spin-polarised): 2.7 min (1 k-point for the optics, 70 empty bands) and 2.0 h (180 empty bands) on 16 vCPUs (AMD EPYC).", "Together these used 34 vCPU-hours."]}}